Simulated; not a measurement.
{"formula": "Hf2MnIr", "space_group": "P4/mmm", "property": "electric field gradients and quadrupole couplings", "method": {"name": "r²SCAN", "program": "dft", "known_error": "These runs use's own PAW data, which differ from the ground state's."}, "notes": ["The gradients are for atoms at rest. Vzz is the tensor's principal value of largest size. A coupling is the size of eQVzz/h, for the isotope's tabulated quadrupole moment Q (Stone, IAEA, INDC(NDS)-0833, 2021).", "Spin–orbit coupling is left out, which can move the gradients at and beside Hf and Ir. In our tests it moved some heavy elements' by next to nothing, and Bi's in Bi₂Se₃ by over half."], "caution": "Some of these results are doubtful; see the notes after them.", "structure": {"cell": {"a": 4.506, "c": 3.251}, "sites": [["Hf", "2e", 0, 0.5, 0.5], ["Mn", "1a", 0, 0, 0], ["Ir", "1c", 0.5, 0.5, 0]], "relaxed_in": "r²SCAN", "starting_structure": "a calculated one from the Open Quantum Materials Database"}, "values": {"sites": {"Hf": {"Vzz_1e21_V_per_m2": 3.07, "asymmetry": 0.05, "isotope": "177Hf", "quadrupole_coupling_size_MHz": 250, "highest_NQR_line_MHz": 53.6}, "Mn": {"Vzz_1e21_V_per_m2": -2.94, "asymmetry": 0.0, "isotope": "55Mn", "quadrupole_coupling_size_MHz": 23.4, "highest_NQR_line_MHz": 7.03}, "Ir": {"Vzz_1e21_V_per_m2": 24.8, "asymmetry": 0.0, "Vzz_axis": "along c", "isotope": "191Ir", "quadrupole_coupling_size_MHz": 490, "highest_NQR_line_MHz": 245}}}, "ground_state": {"method": "r²SCAN", "program": "dft", "energy_above_hull_meV_per_atom": null, "magnetic_order": "none"}, "notes_on_the_results": {"notes": ["By Löwdin's projections in the DFT code, Ir's d orbitals hold 7.94 electrons, and dxy + dx²−y² − (dxz + dyz)/2 − dz² is −0.04, with z along the axis of Vzz. These counts move charge from anions to cations, so they compare only between sites with like neighbours, and to about 0.03 electron. A positive imbalance makes Vzz more positive, but uneven p orbitals, which aren't counted, often outweigh it.", "The gradient at Ir is less sure than the known error says.", "At Hf and Mn, a coarser mesh of k-points may change the gradient by up to a quarter, or by 0.04 × 10²¹ V/m² where it is small.", "The remaining notes are on the crystal's structure and ground state.", "We don't give the energy above the hull, which is in doubt."]}, "run_times": {"this_property": ["r²SCAN single point with electric field gradients (4 atoms, 14,904 k-points): 6.2 min on 4 vCPUs (Intel Xeon).", "r²SCAN single point with electric field gradients on a coarser k-mesh as a check (4 atoms, 5,746 k-points): 54 s on 4 vCPUs (Intel Xeon).", "r²SCAN single point (4 atoms, 3,146 k-points): 43 s on 4 vCPUs (Intel Xeon).", "Together these used 31 vCPU-minutes."]}}